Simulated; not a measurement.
{"formula": "TiGeSi", "space_group": "C2/c", "property": "lattice thermal conductivity", "of": {"temperature_K": 300}, "method": {"name": "the phonons' Boltzmann equation with three-phonon, four-phonon and isotope scattering but none by electrons, and wave-like tunnelling between branches, on forces from r²SCAN", "program": "The DFT code, phono3py 4.13 and FourPhonon 1.3, with our own scripts for the force constants", "known_error": "In our test on six metals, against the lattice's part in published calculations that have the electrons' scattering, three came within 15% and three were about 2 to 4 times too high, and four carbides and nitrides that we checked for their high values were 4 to 9 times too high."}, "notes": ["The conductivity is the ordered model's. Scattering by disorder is left out, so the disordered alloy's may be several times lower, above all where it mixes unlike masses.", "The conductivity is a mean over directions, for the perfect lattice as it is at 0 K, whether or not that survives to this temperature.", "The force constants were fitted to the forces in 244 randomly displaced supercells, without the long-range forces of Born charges, which need a gap.", "In r²SCAN the crystal has no gap, or one of under 0.1 eV. Heat that electrons carry, which is most of a good metal's, is left out, and so is their scattering of phonons. In our test, InAs, InSb and black phosphorus, whose calculated gaps are under 0.1 eV, came within 13% of their measured conductivities. Cu, TiC and θ-TaN came within 15% of the lattice's part in published calculations that have that scattering, but W was 4 times as high. Al was about 2 to 3.5 times as high as published even without it. TiN, HfN, TaC and NbC, which were checked for their high values, were 4 to 9 times as high as published lattice parts.", "The strongest bonds set the cubic forces' share, which says little of a loosely held atom.", "The carriers' medians are weighted by the heat that each mode carries, and that of the free path needn't be the product of the other two. These medians follow whichever modes still carry the heat, so more scattering can raise them.", "Branches are counted from the lowest at each wavevector.", "The phonons' mesh has 2,002 wavevectors, and a listed mode's share of the heat is that of all its equivalent wavevectors together. The modes nearest Γ also stand for the longer waves that the mesh misses, so their shares, and those of the lowest frequencies, depend on the mesh.", "Tunnelling between branches is in the conductivity, and is left out of the shares of the heat and of the medians. Tunnelling isn't calculated again for any figure in grains, with one isotope or without four-phonon scattering.", "The grains' walls are taken to scatter every phonon.", "The heat capacity and the diffusivity too are the vibrations' alone.", "The supercells' electrons are smeared by 0.2 eV, which weakens any anomaly that comes from the Fermi surface.", "Wavevectors q are in the reciprocal axes of the conventional cell."], "values": {"conductivity_W_per_m_K": 12, "conductivity_by_axis_W_per_m_K": {"a": 9.8, "b": 8.7, "c": 14}, "principal_conductivities_W_per_m_K": [8.7, 9.7, 16], "isotopically_pure_conductivity_W_per_m_K": 12, "conductivity_in_100_nm_grains_W_per_m_K": 7.2, "lattice_thermal_diffusivity_mm2_per_s": 4.6, "isochoric_heat_capacity_MJ_per_m3_K": 2.5, "heat_carriers": {"median_free_path_nm": 35, "median_speed_km_per_s": 3.5, "median_lifetime_ps": 9.4, "percent_of_heat_capacity_that_carries_half_the_heat": 1.1}, "frequency_below_which_heat_is_carried_cm-1": {"50%": 84, "90%": 236}, "percent_of_heat_by_frequency_cm-1": {"0 to 50": 27, "50 to 100": 30, "100 to 150": 14, "150 to 200": 11, "200 to 250": 11, "250 to 300": 4, "over 300": 3}, "percent_of_heat_by_branch": {"1": 26, "2": 19, "3": 24, "4": 3, "5": 3, "6": 4, "7 to 18": 21}, "modes_that_carry_the_most_heat": [{"branch": 1, "at": "q = (0, 1/7, 0)", "equivalent_wavevectors": 2, "frequency_cm-1": 20, "speed_km_per_s": 3.5, "lifetime_ps": 490, "percent_of_heat": 4.3}, {"branch": 1, "at": "q = (0, 0, 1/11)", "equivalent_wavevectors": 2, "frequency_cm-1": 25, "speed_km_per_s": 3.5, "lifetime_ps": 300, "percent_of_heat": 2.9}, {"branch": 3, "at": "q = (0, 1/7, 1/11)", "equivalent_wavevectors": 4, "frequency_cm-1": 61, "speed_km_per_s": 6.9, "lifetime_ps": 41, "percent_of_heat": 2.5}, {"branch": 3, "at": "q = (1/13, 0, 0)", "equivalent_wavevectors": 2, "frequency_cm-1": 42, "speed_km_per_s": 6.7, "lifetime_ps": 63, "percent_of_heat": 2.0}, {"branch": 3, "at": "q = (1/13, 0, −1/11)", "equivalent_wavevectors": 2, "frequency_cm-1": 48, "speed_km_per_s": 7.1, "lifetime_ps": 42, "percent_of_heat": 1.6}, {"branch": 3, "at": "q = (0, 0, 1/11)", "equivalent_wavevectors": 2, "frequency_cm-1": 55, "speed_km_per_s": 7.6, "lifetime_ps": 34, "percent_of_heat": 1.5}, {"branch": 3, "at": "q = (1/13, 1/7, −1/11)", "equivalent_wavevectors": 4, "frequency_cm-1": 57, "speed_km_per_s": 6.4, "lifetime_ps": 28, "percent_of_heat": 1.5}, {"branch": 3, "at": "q = (1/13, 1/7, 0)", "equivalent_wavevectors": 4, "frequency_cm-1": 53, "speed_km_per_s": 6.2, "lifetime_ps": 28, "percent_of_heat": 1.4}], "heat_capacity_weighted_anharmonic_linewidth_percent_of_frequency": 0.76, "cubic_forces_at_classical_thermal_displacements_percent_of_harmonic": 15, "four_phonon_percent_of_heat_carrying_phonons_scattering": 6, "tunnelling_percent_of_conductivity": 1}, "structure": {"cell": {"a": 4.901, "b": 8.438, "c": 4.963, "beta": 119.43}, "sites": [["Ti", "4e", 0, 0.1237, 0.25], ["Ge", "4e", 0, 0.7927, 0.25], ["Si", "4e", 0, 0.4634, 0.25]], "relaxed_in": "r²SCAN", "starting_structure": "an ordered model of a disordered alloy, made by putting other elements into a structure from the Materials Project or the Crystallography Open Database and relaxing it with the learned potential PET-OMat"}, "ground_state": {"method": "r²SCAN", "program": "dft", "energy_above_hull_meV_per_atom": 96, "magnetic_order": "none"}, "notes_on_the_results": {"notes": ["The direction of the lowest principal value lies along b.", "The conductivity would be 7% higher without four-phonon scattering, and 1% lower in the relaxation-time approximation.", "Our own correction for the longest sound waves, which phono3py's mesh samples poorly, gives 12% of the conductivity.", "A separate calculation of its harmonic spectrum, by frozen waves, found no imaginary mode at its own wavevectors.", "The remaining notes are on the crystal's structure and ground state.", "Another structure of this formula, one from Alexandria in space group Cmcm, lies 40 meV per atom below the crystal."]}, "run_times": {"this_property": ["Drawing of randomly displaced supercells: 1 s on 4 vCPUs (AMD EPYC).", "r²SCAN single point, 206 runs: from 7 s (18 atoms, 75 k-points) to 36 s (30 atoms, 50 k-points) on 16 vCPUs, summing to 49 min.", "r²SCAN single point, 42 runs (18 atoms): from 16 s (50 k-points) to 47 s (60 k-points) on 4 vCPUs, summing to 16 min.", "phono3py and FourPhonon, phonon Boltzmann transport with three-phonon scattering and randomly sampled four-phonon processes, after a fit of force constants to given forces (6 atoms, 2,002 three-phonon q-points): 6.3 min on 16 vCPUs (AMD EPYC).", "Together these used 16 vCPU-hours."]}}